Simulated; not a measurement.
{"formula": "ThRuSi3", "space_group": "I4mm", "property": "Bader charges", "method": {"name": "r²SCAN, with Bader's analysis of the density", "program": "our DFT code", "known_error": "In our tests on over 100 crystals, our DFT code's and VASP's mean charges of an element differed by 0.01 e in the median, and by about 0.3 e at most, in perchlorates, where our DFT code's match a calculation with all the electrons."}, "notes": ["Sites are numbered by element in the order of the structure's list, and are given only where an element's atoms differ by 0.05 e or more.", "A Bader charge is not an oxidation state: in a salt it's usually smaller, and in an alloy it also counts how the atoms share the space.", "Our own script averages the atoms' charges, and gives any maximum of the density on a bond between two like atoms of a non-metal or metalloid to those atoms.", "Electrons between the atoms, as in an electride, count as an atom's unless the density has a maximum there.", "The values leave out spin–orbit coupling."], "structure": {"cell": {"a": 4.228, "c": 9.903}, "sites": [["Th", "2a", 0, 0, 0], ["Ru", "2a", 0, 0, 0.3394], ["Si", "2a", 0, 0, 0.5766], ["Si", "4b", 0, 0.5, 0.232]], "relaxed_in": "r²SCAN", "starting_structure": "a calculated one from the Materials Project"}, "values": {"mean_charges_e": {"Th": 1.83, "Ru": -1.49, "Si": -0.11}, "charges_of_unlike_sites_e": {"Si1": -0.54, "Si2": 0.1}, "mean_basin_volumes_Å3": {"Th": 21.1, "Ru": 20.4, "Si": 15.6}}, "ground_state": {"method": "r²SCAN", "program": "our DFT code", "energy_above_hull_meV_per_atom": 0, "magnetic_order": "none"}, "run_times": {"this_property": ["Our DFT code, r²SCAN single point with Bader charges (5 atoms, 972 k-points): 13 s on 4 vCPUs (AMD EPYC)."]}}